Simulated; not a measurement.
{"formula": "Y6ReO12", "space_group": "R-3", "property": "magnetic ordering temperature, exchange couplings and magnons", "method": {"name": "r²SCAN fit to collinear orders' energies, with a classical Monte Carlo", "program": "The DFT code and UppASD 6.0.2", "known_error": "On insulators in our tests, it came within a quarter of the measured ordering temperature for 8 of 17, and was mostly too high."}, "notes": ["These values belong to the calculated collinear order, which may well not be the real one, and another order would have others.", "The couplings are from the energies of collinear orders, with the relaxed crystal held. 6 runs were made, in cells of up to 38 atoms. The k-meshes have 40 to 50 points.", "The model leaves out anisotropy, which can hold a collinear order against a small gain.", "The Curie–Weiss temperature is much rougher than an ordering temperature, and can have the wrong sign where couplings compete.", "A coupling's neighbours are the number of such pairs that an atom of its first site has, on average.", "With the same couplings, quantum spins S would have mean-field and Curie–Weiss temperatures (S + 1)/S times as large as these classical ones.", "The values leave out spin–orbit coupling.", "The remaining notes are on the crystal's structure and ground state.", "The magnetic orders were compared without spin–orbit coupling, which is strong on Re, and can change which is lowest.", "r²SCAN can choose the wrong magnetic order, or give one to a crystal that really has none."], "caution": "Some of these results are doubtful; see the notes after them.", "structure": {"cell": {"a": 9.765, "c": 9.3}, "sites": [["Y", "18f", 0.0422, 0.2542, 0.6446], ["Re", "3a", 0, 0, 0], ["O", "18f", 0.0322, 0.2237, 0.4004], ["O", "18f", 0.0387, 0.1842, 0.89]], "relaxed_in": "r²SCAN", "starting_structure": "a calculated one from the Open Quantum Materials Database"}, "values": {"curie_temperature_K": null, "mean_field_temperature_K": null, "curie_weiss_temperature_K": 0.3, "model_keeps_the_order": false, "magnon_bandwidth_meV": null, "mean_spins_with_what_they_induce_μB": {"Re": 1.0}, "chief_couplings": [{"pair": "Re–Re", "distance_Å": 6.43, "neighbours": 6, "J_meV": 0.03}, {"pair": "Re–Re", "distance_Å": 8.38, "neighbours": 6, "J_meV": 0.01}, {"pair": "Re–Re", "distance_Å": 9.3, "neighbours": 2, "J_meV": -0.08}]}, "ground_state": {"method": "r²SCAN", "program": "dft", "energy_above_hull_meV_per_atom": 0, "magnetic_order": "ferromagnetic", "kind_of_order_is_decided_in_this_method": false}, "notes_on_the_results": {"notes": ["They are fitted to E = −Σ J e·e over pairs of unit vectors, so a positive J favours parallel spins. There are 3 couplings, out to 9.3 Å, which take in those of longer bonds. They have as many terms as there are energies, so nothing tests the fit. One of the orders lies 0.07 meV per spin below the calculated order.", "All of one atom's couplings add up to: Re +0.08 meV.", "Cooled in UppASD, the model ends in a spiral with a period of about 22 Å, 0.09 meV per spin below this order. That gain is 69.9% of the cooled state's energy. In that state the Re–Re pairs at 6.43 Å that are parallel in this order have a mean cosine of +0.62, and the Re–Re pairs at 9.30 Å that are parallel in this order have a mean cosine of −0.90.", "In a classical Monte Carlo (UppASD) the cooled state orders at 0.57 K, against 0.99 K in mean field. Since that state isn't the collinear order that was calculated, neither of its temperatures is given as a value. The order's stiffness depends on distant couplings, which stand in for all longer ones, so the Monte Carlo's figure is rough.", "The remaining notes are on the crystal's structure and ground state.", "The magnetic order is undecided, since the lowest states are too close to rank with confidence.", "Without a U, the gap in r²SCAN of a compound with moments on an open d shell can be several times too narrow."]}, "run_times": {"this_property": ["r²SCAN single point, 6 runs (38 atoms, spin-polarised): from 16 s (40 k-points) to 50 s (48 k-points) on 16 vCPUs, summing to 2.8 min.", "UppASD, classical Heisenberg Monte Carlo temperature scan with the model's ground state (1 spin and 7 couplings per cell, supercells of some thousands of spins): 29 s on 16 vCPUs (Intel Xeon).", "Together these used 53 vCPU-minutes."]}}